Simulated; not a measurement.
{"formula": "Zn5Ga6Al", "space_group": "C2/m", "property": "optical response and colour of a metal", "method": {"name": "r²SCAN", "program": "dft", "known_error": "In our tests on 21 metals, its reflectance near 633 nm missed the measured one by 4 percentage points in the median, but by 19 to 28 in copper, TiN and AuAl₂, and in an earlier test by 38 in VN."}, "notes": ["The spectrum is that of independent particles, without local fields or spin–orbit coupling. The free electrons' damping isn't calculated, but taken as 0.1 eV. The transitions between bands are smeared by 0.1 eV, and their lifetimes, which would smooth peaks and dips, are left out.", "A reflectance is a flat surface's at normal incidence, and the colour is that of its mirror reflection in daylight. They and ε are means over polarisations. The film is free-standing and has that mean ε, and the sunlight is AM1.5G. The sphere is far smaller than the wavelength, and a value for a range is a mean over photon energy. The dip is the lowest clear local minimum from 390 to 750 nm, and its place is only rough.", "The lowest plasmon is taken as the first energy at which ε₁ rises through zero with an ε₂ under 2, or under 5 if that zero is sharp. The strongest peak of energy loss can lie far higher. Over 8 eV ε₁ often grazes zero, so the plasmon can be many eV wide, and another zero could have counted. Its energy hasn't been tested against measurement."], "structure": {"cell": {"a": 8.149, "b": 9.202, "c": 5.364, "beta": 102.63}, "sites": [["Zn", "2a", 0, 0, 0], ["Zn", "4g", 0, 0.3412, 0], ["Zn", "4h", 0, 0.1734, 0.5], ["Ga", "4i", 0.243, 0, 0.7431], ["Ga", "8j", 0.2458, 0.1691, 0.2424], ["Al", "2d", 0, 0.5, 0.5]], "relaxed_in": "r²SCAN", "starting_structure": "a calculated one from the Alexandria database"}, "values": {"unscreened_plasma_energy_of_free_electrons_eV": 9.8, "least_unscreened_plasma_energy_over_polarisations_eV": 7.68, "polarisation_of_plasmon_and_onset": "in the direction in which the crystal conducts best", "lowest_plasmon_eV": 13.6, "interband_onset_eV": null, "reflectance_percent": {"450 nm": 85, "550 nm": 80, "633 nm": 76, "650 nm": 76}, "permittivity_at_633_nm": {"ε1": -17, "ε2": 27}, "dip_in_reflectance": {"wavelength_nm": 690, "reflectance_percent": 75}, "interband_ε2": {"0.5 eV": 59, "0.75 eV": 38, "1 eV": 29, "1.25 eV": 34, "1.5 eV": 36, "2 eV": 28, "3 eV": 13, "5 eV": 1.8}, "plasmonic_quality_−ε1/ε2_at_633_nm": 0.64, "colour_CIELAB": {"L*": 92, "a*": -1, "b*": -4, "C*": 4}, "sunlight_absorbed_by_an_opaque_piece_percent": 17, "daylight_through_a_10_nm_film_percent": 8, "width_of_hyperbolic_range_eV": 0.0, "absorption_of_a_small_sphere_in_water_um2_per_um3": {"400 to 700 nm": 4.0, "700 to 1350 nm": 2.3}, "mean_interband_ε2_from_800_to_2500_nm": 37}, "ground_state": {"method": "r²SCAN", "program": "dft", "energy_above_hull_meV_per_atom": 86, "magnetic_order": "none"}, "notes_on_the_results": {"notes": ["The free electrons' plasma energy is 9.80 eV (10.7 along b, 10.7 along c and 7.7 perpendicular to the bc plane). The plasmon is given for light polarised in the direction in which the crystal conducts best. With the transitions between bands, the lowest plasmon lies at 13.60 eV, where that polarisation's ε₁ rises through zero and ε₂, with the free electrons' part, is 0.29.", "Up to 8 eV, the mean ε₂ of the transitions between bands has local peaks of 38 at 1.4 eV and 39 at 2.2 eV. For light polarised in the direction in which the crystal conducts best, the ε₂ of the transitions between bands is already over 1 at 0.3 eV, the lowest energy that is looked at, so no onset is given. A clear window, in which it stays under 1 just above the plasmon, is looked for only where the plasmon lies under 5 eV.", "At 633 nm, by axis, ε is −42 + 25i along c, −39 + 24i along b and 28 + 32i perpendicular to the bc plane. Depending on the polarisation, the reflectance runs from 57 to 86%, a contrast of 29 points.", "Between 0.5 and 5 eV, a small sphere of it in water absorbs with its most prominent peak at 1.67 eV, where its cross-section for each volume is 3.5 μm² per μm³ and ε is 3.6 + 21i for the polarisation that absorbs most. By 5 eV that cross-section has risen further, to 32. The sphere's plasmon needs ε₁ near −3.5 and a small ε₂.", "From 1.61 eV to 2.25 eV, ε₁ is negative for one polarisation and positive for another. But to count as hyperbolic it has to be larger in size than ε₂ in both, and no such range is 0.05 eV wide. Within that stretch it comes nearest at 1.96 eV, where ε is −42 + 25i along c and 29 + 33i perpendicular to the bc plane."]}, "run_times": {"this_property": ["r²SCAN single point with independent-particle optics (12 atoms, 288 k-points, 132 bands, k·p interpolation between the k-points): 2.1 min on 16 vCPUs (AMD EPYC)."]}}